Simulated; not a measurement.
{"formula": "NbO2F", "space_group": "P2_12_12_1", "property": "relaxed structure and formation energy", "method": {"name": "r²SCAN", "program": "dft", "known_error": "On oxides and halides in our tests, it missed measured formation enthalpies by 0.07 eV per atom and volumes by 1% on average. Its competing phases and elements may have used any of our builds. Put on one zero, their energies agreed within 0.13 meV per atom in nine of ten, but about one magnetic run in fifty ended in another state."}, "notes": ["The hull is built from a list of measured and predicted phases of these elements, in the same method. Most of those were relaxed by a learned potential and then loosely by DFT, which in a few left the potential's cell as it was.", "In our tests the cohesive energies of 22 transition metals missed by 0.4 eV per atom on average, and a compound carries its elements' errors in proportion.", "A label such as O1 counts that element's sites, in the structure's order.", "The formation energy is relative to bcc Nb, O₂ molecules and F₂ molecules.", "In a wide-gap oxide of Ti, V, Nb, Ta, Mo or W, the gap in r²SCAN is typically 0 to 15% below the measured edge of absorption, by our tests."], "caution": "Some of these results are doubtful; see the notes after them.", "values": {"formation_energy_eV_per_atom": -3.051, "energy_above_hull_meV_per_atom": 47, "cohesive_energy_eV_per_atom": 6.3, "band_gap_eV": 3.36, "gap_is_direct": false, "least_direct_gap_eV": 3.45, "density_g_per_cm3": 4.62, "volume_Å3_per_atom": 12.94, "magnetic_order": "none", "dimensions_of_bonding": 3, "is_polar": false, "nearest_neighbours_Å": {"Nb–O": 1.84, "Nb–F": 2.11}, "neighbours": {"Nb": "4 O (2 at 1.84, 1 at 1.98 and 1 at 1.99 Å) and 2 F at 2.11 and 2.15 Å [NbO₄F₂ octahedron, uneven bonds, angles 79 to 104°]", "O1": "2 Nb at 1.84 and 1.99 Å (142° apart)", "O2": "2 Nb at 1.84 and 1.98 Å (139° apart)", "F": "2 Nb at 2.11 and 2.15 Å (146° apart)"}, "shortest_distances_of_other_pairs_Å": {"Nb–Nb": 3.58}, "lowest_mixture_of_other_formulas": [{"formula": "Nb3O7F", "space_group": "Cm", "share_of_atoms": 0.688, "formation_energy_eV_per_atom": -2.963, "structure_is_by_analogy": true}, {"formula": "NbOF3", "space_group": "Cmcm", "share_of_atoms": 0.312, "formation_energy_eV_per_atom": -3.263, "structure_is_from": "our own calculations"}], "energy_above_that_mixture_meV_per_atom": 6}, "measured": ["Measured on NbO2F (alloy, Pm-3m): band gap 3.1 eV (diffuse reflectance).", "Measured on NbO2F (alloy, Pm-3m): band gap 3.2 eV.", "Measured on NbO2F (alloy, Pm-3m): band gap 3.29 eV (UV-vis diffuse reflectance).", "Measured on NbO2F (Pm-3m): density 4 g/cm³.", "Measured on NbO2F (cubic, Pm-3m): density 4 g/cm³ (298 K).", "Measured on NbO2F (ReO3 type, Pm-3m): optical gap 3.1 eV (diffuse reflectance)."], "structure": {"cell": {"a": 4.715, "b": 4.987, "c": 8.806}, "sites": [["Nb", "4a", 0.2104, 0.2658, 0.1528], ["O", "4a", -0.0058, 0.5668, 0.1851], ["O", "4a", 0.0021, 0.6192, 0.5021], ["F", "4a", 0.0021, 0.051, 0.6903]], "relaxed_in": "r²SCAN", "before_relaxation": {"source": "a calculated one from the Alexandria database", "space_group": "P2_12_12_1", "cell": {"a": 5.309, "b": 5.428, "c": 9.656}, "sites": [["Nb", "4a", 0.1214, 0.1616, 0.128], ["O", "4a", 0.064, 0.4274, 0.2453], ["O", "4a", 0.1165, 0.6579, 0.5116], ["F", "4a", 0.117, 0.0873, 0.6385]]}}, "notes_on_the_results": {"notes": ["DFT reaches this structure both by itself and after a learned potential has taken the relaxation's first steps. No distortion of lower symmetry was looked for, except any that an order of spins or orbitals brings, so the crystal may be unstable against one.", "The crystal's relaxation moved far from the starting structure.", "Through its 4 O and 2 F, Nb shares corners with 6 Nb (Nb–O/F–Nb 139 to 146°).", "The crystal lies 47 meV per atom above another structure of this formula, one from our own calculations in space group P3_121. That structure has a formation energy of −3.098 eV per atom and 15.0 Å³ per atom, and is listed with 12 atoms in its primitive cell. On its own mesh of k-points, that structure's gap is 3.0 eV in r²SCAN.", "No moments survive from a start with parallel spins.", "The band gap is indirect, from a point near k = (0, 0.3, 0) to a point near k = (0.45, 0, 0). The least direct gap lies at a point near k = (0, 0, 0.33). Here k is in the reciprocal axes of the conventional cell."]}, "run_times": {"relaxation_and_ground_state": ["The learned potential PET-MAD, first guess at the structure, which DFT may not use (16 atoms): 11 s on 4 vCPUs (Intel Xeon).", "r²SCAN single point, 3 runs (16 atoms): from 20 s (48 k-points, spin-polarised) to 23 s (180 k-points) on 4 vCPUs (Intel Xeon), summing to 66 s.", "r²SCAN relaxation, 3 runs (16 atoms): from 14 s (36 k-points, 2 steps) to 35 s (24 k-points, 13 steps) on 4 vCPUs (Intel Xeon), summing to 73 s.", "r²SCAN single point with band energies (16 atoms, 48 k-points, bands at 87 k-points): 17 s on 16 vCPUs (Intel Xeon).", "r²SCAN single point with band energies, 2 runs (16 atoms, 48 k-points): 17 s (bands at 7 k-points) and 18 s (bands at 31 k-points) on 4 vCPUs (Intel Xeon).", "Together these used 17 vCPU-minutes."]}}